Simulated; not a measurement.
{"formula": "CuAl2O4", "space_group": "Fd-3m", "property": "barrier to an ion's migration", "of": {"ion": "O", "charge": -2, "mechanism": "vacancy", "path": "the easiest"}, "method": {"name": "r²SCAN in a supercell, on paths from nudged elastic bands in the learned potential PET-OMat", "program": "The DFT code, with UPET 0.3.1 and ASE 3.30 for the paths", "known_error": "For doubly charged ions in magnets we have compared only two barriers with measurements, and r²SCAN+U was within the measured range for Co in CoO, and 0.4 eV above it for Ni in NiO, where half of that came from a saddle that ended in a higher electronic state."}, "notes": ["The barrier is the least energy, above the lowest form of one isolated vacancy, at which the hops that were found join into an endless path. The energy to make the vacancy, its binding to other defects, and zero-point motion are left out.", "The potential's own figures come from structures that the learned potential PET-OMat relaxed and DFT didn't. The potential was trained on PBE, and has no notion of charge.", "The search follows a limited number of forms and hops, and can miss a lower path.", "Fixed settings of the search for hops, unless a run says otherwise: BFGS relaxes the defect's forms to 0.015 eV/Å or for 150 steps, whichever comes first. Each hop is first relaxed halfway along, in up to 5 of the roomiest ways past the atoms in between. Only hops that may bear on a barrier, and a few more, get a band, by one of those ways. Another way gets one only if its middle lies below that band's top, so a lower way can be missed. A band starts with 5 to 9 images between its ends, and has springs of 1 eV/Å² and the improved tangent. FIRE moves it to 0.3 eV/Å or for 25 steps, and then, with its top image climbing and looser limits for the others, to 0.04 eV/Å or for 80 steps. A band that passes a resting place is split there. A top image that hasn't settled is then moved on its own, by BFGS. A hop is given up if its ends relax to other places, if over 0.12 eV/Å is left on its top image, or if an atom jumps over 2.2 Å between images. In a larger cell BFGS relaxes each form and saddle to 0.01 eV/Å or for 110 steps, with a saddle kept from moving along its band. Any band still running 120 minutes into the search is stopped, and so is any relaxation at 180 minutes.", "Fixed settings of DFT's correction of a hop: it takes up to 10 quasi-Newton steps, which start from the potential's force constants and move no atom over 0.2 Å. They end once the next is predicted to change the energy by under 0.02 eV, or 0.06 after the last that is allowed, and that change is added. A saddle whose first forces reach 0.15 eV/Å (rms) is also tested by a step off it, if any step is left.", "The remaining notes are on the crystal's structure and ground state.", "A real form can lie above another if it is made at high pressure or temperature. DFT can also misrank two forms, as r²SCAN puts rutile above anatase, and hcp Co above bcc.", "r²SCAN can choose the wrong magnetic order, or give one to a crystal that really has none."], "caution": "Some of these results are doubtful; see the notes after them.", "structure": {"origin_choice": 2, "cell": {"a": 8.079}, "sites": [["Cu", "8a", 0.125, 0.125, 0.125], ["Al", "16d", 0.5, 0.5, 0.5], ["O", "32e", 0.2643, 0.2643, 0.2643]], "relaxed_in": "r²SCAN", "starting_structure": "a calculated one from the Materials Project"}, "values": {"barrier_eV": 0.64, "path_crosses_the_crystal": "in all three directions", "hops_calculated_in_DFT": [{"between": "two O sites", "length_Å": 2.87, "saddle_above_the_lowest_form_eV": 0.64}], "neighbours_of_the_moving_ion": {"at_the_limiting_saddle": "1 Al at 1.80 Å and 2 Cu at 1.93 Å", "nearest_other_atom_there": "O at 2.58 Å", "nearest_Al_there_had_they_not_moved": "1.77 Å", "nearest_Al_when_it_is_on_its_lattice_site": "3 at 1.91 Å"}, "by_the_learned_potential_alone": {"barrier_without_size_correction_eV": 0.93, "energies_along_the_limiting_hop_without_size_correction_eV": [0.02, 0.21, 0.71, 0.93, 0.69, 0.2, 0.0], "limiting_hop_bows_by_Å": 0.5}}, "ground_state": {"method": "r²SCAN", "program": "dft", "energy_above_hull_meV_per_atom": 73, "magnetic_order": "antiferromagnetic"}, "notes_on_the_results": {"notes": ["The supercell has 112 atoms and repeats every 11.4 Å, with the crystal's lattice held. The vacancy is made by removing O²⁻, against a uniform background charge, so no polaron goes with it. The crystal's gap is too narrow to tell whether the vacancy keeps that charge, or passes some of it to the bands.", "The barrier isn't corrected for the strain between the defect and its periodic copies, which is often worth 0.1 eV. The potential's correction, from a cell of 224 atoms (11.4 Å), wasn't applied, since the potential misses r²SCAN's energy for a form or saddle here by over 0.2 eV. By a sum over point charges, the charge's interaction with its copies makes the barrier too high by about 0.4 eV divided by the static permittivity, which wasn't calculated.", "The supercell's net moment is 0.0 μB with the vacancy at rest, and 0.0 at the saddle. Each was started from one pattern of spins, and other states of the spins or orbitals, which weren't searched, could shift the barrier.", "On the potential's vacancy and saddle, r²SCAN found forces of 0.39 eV/Å (rms). Relaxing them in r²SCAN moved atoms by up to 0.18 Å. That took 7 steps for the vacancy and 3 steps for the saddle.", "Of 4 candidate hops, the potential has a finished band for 2. With no correction for the cell's size, it has the limiting hop's top at 0.93 eV. The lowest hop that this calculation left to the potential is one of 2.53 Å along ⟨110⟩, with its top at 1.09 eV. Those with no finished band include one of 3.18 Å along ⟨110⟩, whose roughly relaxed middle lies at 2.58 eV.", "To the potential this lattice is squeezed, with a mean pressure of 5.8 GPa, which can shift its own values. PET-OMat takes no spins as input, and learned mostly from parallel ones.", "In the supercell the potential has 0.93 eV for the saddle that limits its own easiest path, and on the same structures, with no atom moved, a second potential, MACE-MPA-0, has 1.14 eV.", "The remaining notes are on the crystal's structure and ground state.", "Another structure of this formula, one from the Materials Project in space group Cm, lies 8 meV per atom below the crystal.", "A distortion to a lower symmetry strains the crystal by up to 2.4% and shifts atoms by up to 0.05 Å, which is averaged out in the structure that is given.", "Without a U, the gap in r²SCAN of a compound with moments on an open d shell can be several times too narrow."]}, "run_times": {"this_property": ["The learned potential PET-OMat, relaxations and nudged elastic bands for a vacancy's hops, then single points of the smaller cell in MACE-MPA-0 (111 atoms, at least 2 paths, minima and saddles relaxed again with 223 atoms): 2.4 min on 16 vCPUs (Intel Xeon).", "The learned potential PET-OMat, finite-difference Hessian to precondition DFT's steps, 2 runs (111 atoms): 3.4 to 3.5 min each on 4 vCPUs (AMD EPYC).", "r²SCAN single point, 13 runs (111 atoms, 4 k-points, spin-polarised, charged cell): 32 s to 2.1 min each on 16 vCPUs (AMD EPYC), summing to 13 min.", "Together these used 4.5 vCPU-hours."]}}